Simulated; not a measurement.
{"formula": "NiCu8Au2", "space_group": "C2/m", "property": "optical response and colour of a metal", "method": {"name": "r²SCAN", "program": "dft", "known_error": "In our tests on 21 metals, its reflectance near 633 nm missed the measured one by 4 percentage points in the median, but by 19 to 28 in copper, TiN and AuAl₂, and in an earlier test by 38 in VN."}, "notes": ["The spectrum is that of independent particles, without local fields or spin–orbit coupling. The free electrons' damping isn't calculated, but taken as 0.1 eV. The transitions between bands are smeared by 0.1 eV, and their lifetimes, which would smooth peaks and dips, are left out.", "A reflectance is a flat surface's at normal incidence, and the colour is that of its mirror reflection in daylight. They and ε are means over polarisations. The film is free-standing and has that mean ε, and the sunlight is AM1.5G. The sphere is far smaller than the wavelength, and a value for a range is a mean over photon energy.", "r²SCAN puts the filled d bands of Cu too high, so any transitions from them begin too low, in a true metal by some tenths of an eV.", "The lowest plasmon is taken as the first energy at which ε₁ rises through zero with an ε₂ under 2, or under 5 if that zero is sharp."], "structure": {"cell": {"a": 13.313, "b": 3.689, "c": 5.851, "beta": 106.28}, "sites": [["Ni", "2a", 0, 0, 0], ["Cu", "4i", 0.0834, 0, 0.4435], ["Cu", "4i", 0.1703, 0, 0.9055], ["Cu", "4i", 0.3712, 0, 0.8335], ["Cu", "4i", 0.4609, 0, 0.2703], ["Au", "4i", 0.276, 0, 0.3486]], "relaxed_in": "r²SCAN", "starting_structure": "a calculated one from the Alexandria database"}, "values": {"unscreened_plasma_energy_of_free_electrons_eV": 6.96, "least_unscreened_plasma_energy_over_polarisations_eV": 6.85, "polarisation_of_plasmon_and_onset": "none, as they are those of the mean ε", "lowest_plasmon_eV": null, "interband_onset_eV": null, "reflectance_percent": {"450 nm": 57, "550 nm": 65, "633 nm": 69, "650 nm": 70}, "permittivity_at_633_nm": {"ε1": -12, "ε2": 13}, "interband_ε2": {"0.5 eV": 50, "0.75 eV": 19, "1 eV": 20, "1.25 eV": 20, "1.5 eV": 15, "2 eV": 12, "3 eV": 8.0, "5 eV": 5.9}, "plasmonic_quality_−ε1/ε2_at_633_nm": 0.91, "colour_CIELAB": {"L*": 84, "a*": 0, "b*": 7, "C*": 7}, "sunlight_absorbed_by_an_opaque_piece_percent": 26, "daylight_through_a_10_nm_film_percent": 32, "width_of_hyperbolic_range_eV": 0.0, "absorption_of_a_small_sphere_in_water_um2_per_um3": {"400 to 700 nm": 23, "700 to 1350 nm": 3.5}, "mean_interband_ε2_from_800_to_2500_nm": 22}, "ground_state": {"method": "r²SCAN", "program": "dft", "energy_above_hull_meV_per_atom": 38, "magnetic_order": "none"}, "notes_on_the_results": {"notes": ["The free electrons' plasma energy is 6.96 eV (7.1 at 12° from a, 7.0 along b and 6.8 at 29° from c). The mean ε₁ first rises through zero at 9.07 eV, but with an ε₂ of 2.5 that is too damped to count as a plasmon. With such a loss a zero counts only if its width is under a fifth of its energy, and this one's width is more than that energy. The mean ε has no plasmon up to 24 eV.", "The mean ε₂ of the transitions between bands is already over 1 at 0.3 eV, the lowest energy that is looked at, so no onset is given.", "At 633 nm, depending on the polarisation, the reflectance runs from 68 to 70%, a contrast of 2 points.", "The absorption of a small sphere of it in water has no strong, clear peak between 0.5 and 5 eV, but rises to 78 μm² per μm³ by 5 eV. The sphere's plasmon needs ε₁ near −3.5 and a small ε₂."]}, "run_times": {"this_property": ["r²SCAN single point with independent-particle optics (11 atoms, 450 k-points, 157 bands, k·p interpolation between the k-points): 2.4 min on 16 vCPUs (Intel Xeon)."]}}